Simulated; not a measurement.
{"formula": "Ba6RhN2Cl3", "space_group": "C2/m", "property": "orbital make-up of the electronic states", "method": {"name": "r²SCAN+rVV10, with Löwdin's projections of the states", "program": "our DFT code", "known_error": "In our tests on 61 crystals, our DFT code and VASP agreed within 0.05 eV on a centre and 1 point on a share nine times in ten, but another choice of orbitals often changes a share by 10 to 60% of itself, and typically moves a centre by 0.1 eV, or by 0.3 for an early metal's d and 0.7 for a metal's p."}, "notes": ["Our DFT code projects the states on free atoms' orbitals, made orthogonal by Löwdin's method, and our own script averages over energy, so counts and shares are approximate.", "A shell's centre is the mean energy of the middle 80% of its filled states, over all its element's atoms, and its marks are the means around their 10% and 90% points. Its count includes its share of the bonds, so a formally empty shell has one too.", "What a shell has below the lowest energy that is counted, as in the 2s bands of N, O and F, is left out, so its count can be short.", "Energies are from the valence-band top, and states are counted down to −12 eV, or −17 for Ba 5p. A shell may have gaps between its marks, so its centre is a mean and needn't be a level. Weight in a distant band can pull a mark far out, and the centre too.", "The shares of the highest filled and the lowest empty state are means over any states that are degenerate with them. Those within 0.3 eV can differ, since a flatter band nearby can outweigh that state.", "The empty d shell of Ba is projected on for the shares, and not for the counts.", "The d shell of Ba is wide enough to take in part of the neighbours' states, so its weight in the filled states can be too high.", "These states are calculated without spin–orbit coupling, which would split Ba 5p.", "The remaining notes are on the crystal's structure and ground state.", "In our tests on compounds of Rh, Ir, Pd, Pt or Au with oxygen or a halogen, the gap in r²SCAN+rVV10 was typically 30 to 50% narrower than HSE06's, which may itself be too wide."], "caution": "Some of these results are doubtful; see the notes after them.", "structure": {"cell": {"a": 7.264, "b": 12.597, "c": 7.945, "beta": 107.89}, "sites": [["Ba", "4i", 0.2882, 0, 0.8014], ["Ba", "8j", 0.244, 0.1775, 0.1985], ["Rh", "2a", 0, 0, 0], ["N", "4g", 0, 0.3327, 0], ["Cl", "2d", 0, 0.5, 0.5], ["Cl", "4h", 0, 0.1629, 0.5]], "relaxed_in": "r²SCAN+rVV10", "starting_structure": "a calculated one from the Alexandria database"}, "values": {"filled_shells": {"Ba 5p": {"electrons_per_atom": 6.0, "centre_eV": -12.67, "lower_mark_eV": -13.5, "upper_mark_eV": -11.9}, "Rh 4d": {"electrons_per_atom": 9.1, "centre_eV": -0.87, "lower_mark_eV": -1.1, "upper_mark_eV": -0.6}, "N 2p": {"electrons_per_atom": 4.7, "centre_eV": -0.5, "lower_mark_eV": -0.9, "upper_mark_eV": -0.2}, "Cl 3p": {"electrons_per_atom": 5.7, "centre_eV": -4.64, "lower_mark_eV": -4.9, "upper_mark_eV": -4.3}}, "shares_within_0.3_eV_of_the_valence_band_top_percent": {"N 2p": 44, "Ba 5d": 26, "Cl 3p": 2, "Rh 4d": 2, "the rest": 27}, "shares_within_0.3_eV_of_the_conduction_band_bottom_percent": {"Ba 5d": 79, "N 2p": 7, "Rh 4d": 2, "Cl 3p": 1, "the rest": 11}, "shares_of_the_highest_filled_state_percent": {"Ba 5d": 38, "Cl 3p": 5, "N 2p": 2, "the rest": 55}, "shares_of_the_lowest_empty_state_percent": {"Ba 5d": 81, "N 2p": 8, "the rest": 10}}, "ground_state": {"method": "r²SCAN+rVV10", "program": "our DFT code", "energy_above_hull_meV_per_atom": 0, "magnetic_order": "none"}, "notes_on_the_results": {"notes": ["The highest energy at which Ba 5p holds most of the states is −12.21 eV, and the next band begins 1.60 eV above that.", "The rest of the states lies in shells that aren't named, such as most elements' outer s, or in no orbital, as between the atoms. At the highest filled state it is so large that the named shells are a poor description. Most metals' empty p shells aren't projected on, so their neighbours' counts and shares take in part of that weight."]}, "run_times": {"this_property": ["Our DFT code, r²SCAN+rVV10 single point with density of states, 2 runs (12 atoms, 4×4×4 k-mesh, 648-point k-mesh for the density of states): 40 to 56 s each on 16 vCPUs (Intel Xeon).", "Of these, the runs added for the analysis of the shells (methods run: r²SCAN+rVV10) used 15 vCPU-minutes.", "Of these, the runs added for the analysis of the band edges (methods run: r²SCAN+rVV10) used 11 vCPU-minutes.", "A calculation may also rest on runs that weren't added for it."]}}